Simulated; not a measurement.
{"formula": "ZnNi2AsO6", "space_group": "P1", "property": "altermagnetism and spin splitting", "method": {"name": "r²SCAN+U (U = 2.4 eV on Ni)", "program": "dft", "known_error": "Its classing of a given order agreed with a second analysis for all 137 antiferromagnets in our tests, so it is as sure as the calculated order and structure."}, "notes": ["The remaining notes are on the crystal's structure and ground state.", "In our tests on oxides of divalent Mn or Ni, the gap in r²SCAN with a U was mostly too narrow, by up to 1.8 eV.", "r²SCAN+U can choose the wrong magnetic order, or give one to a crystal that really has none."], "structure": {"cell": {"a": 4.888, "b": 4.946, "c": 5.302, "alpha": 116.77, "beta": 90.06, "gamma": 118.56}, "sites": [["Zn", "1a", 0, 0, 0], ["Ni", "1a", 0.213, 0.4283, 0.6292], ["Ni", "1a", 0.7256, 0.4585, 0.1721], ["As", "1a", 0.5263, 0.0507, 0.5714], ["O", "1a", 0.1585, 0.6006, 0.3846], ["O", "1a", 0.3258, 0.2523, 0.8356], ["O", "1a", 0.422, 0.2279, 0.3734], ["O", "1a", 0.6029, 0.9461, 0.845], ["O", "1a", 0.7815, 0.9437, 0.3626], ["O", "1a", 0.9125, 0.5119, 0.8295]], "relaxed_in": "r²SCAN+U (U = 2.4 eV on Ni)", "starting_structure": "a calculated one from the Alexandria database"}, "values": {"is_altermagnet": false, "largest_spin_moment_within_a_sphere_μB": 1.64}, "ground_state": {"method": "r²SCAN+U", "program": "dft", "energy_above_hull_meV_per_atom": 43, "magnetic_order": "antiferromagnetic"}, "notes_on_the_results": {"notes": ["In the calculated order, spins are parallel out to 3.49 Å, and opposed in all of the Ni1–Ni2 pairs at 3.63 Å and in none at 3.72 Å. An element's sites are numbered as they come in the structure. The real crystal's pattern can be another.", "It isn't an altermagnet, since a translation takes one spin's atoms to the other's, which makes the two spins' bands the same at every k-point. None of the orders that were searched is one."]}}